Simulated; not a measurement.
{"material": "amorphous SiO₂/largely crystalline HfO₂ with an oxide layer of 50% Na and 50% Zr", "family": "dipole layers between amorphous silica and largely crystalline hafnia", "design": {"dopant": "Zr", "codopant": "Na", "share": 50}, "added_cations_1e14_per_cm2": {"Na": 3.63, "Zr": 3.63}, "method": "Learned potentials made this structure. NEP89 quenched the two films, and PET-MAD relaxed them, and then, with every mass set to 25 u, melted the middle of the stack at 5000 K, held it at 3200 K for 4.5 ps, cooled it to 1400 K in 9 ps and then to 100 K, and relaxed it. r²SCAN at 500 eV (PAW, Γ point, dipole correction) then relaxed it for up to 12 steps, towards 0.12 eV/Å. Atoms tagged 0 stayed where the potentials put them, and those tagged 2 moved as one body. The undoped stacks' and crystalline oxides' values were calculated beforehand in the DFT code, with the same PAW files. A threshold shift is the vacuum step of a blank, which is the same stack with a layer of HfO₂, less this stack's.", "check_against_measurements": "This method missed its check: for six elements, differences between mean shifts were 0.32 V off, where 0.25 was allowed and predicting no change gives 0.44. That supports a large change's direction, and not its size. The other quantities are unchecked. No measured shift was compared for Na. No measured shift was compared for Zr.", "limits": "There is no silicon channel, gate metal or fixed charge, and the layer was put at the interface by hand. The potentials have no explicit long-range electrostatics. PET-MAD's energies favour large dipoles more than r²SCAN's do, so it probably exaggerates differences between layers. The slab's free faces can set its gap. The melt's height is fixed by an assumed volume for each oxide, which the added thickness mostly repeats.", "note": "This is one small glass. Its step scatters from glass to glass by 0.6 to 1.2 V, depending on the layer, so only the mean of many is a prediction. A state's shares are as the DFT code divides it among the atoms, and another division would give other shares.", "zero_of_the_shifts": "The blank only adds HfO₂ to HfO₂, which should shift nothing, yet its vacuum step lies 0.26 ± 0.05 V from that of the stack with no layer, for an unknown cause. So the zero of these shifts is unsure by about that much, and those from the blank were mostly more negative than the measured ones.", "threshold_shift_of_all_cells_V": {"mean": -0.966, "standard_error": 0.083, "cells": 127, "mean_from_the_stack_with_no_layer": -0.701}, "r2SCAN": {"vacuum_step_hafnia_less_silica_eV": -0.064, "slab_gap_eV": 4.096, "highest_filled_state_shares": {"O": 0.95, "Si": 0.0, "Hf": 0.05, "Zr": 0.0, "Na": 0.0}, "lowest_empty_state_shares": {"O": 0.37, "Si": 0.01, "Hf": 0.21, "Zr": 0.4, "Na": 0.0}, "threshold_shift_V": -1.563, "largest_force_left_eV_per_angstrom": 0.42, "dopants": {"Na": {"effective_coordination_number": 4.64, "oxygen_bond_angstrom": 2.459, "share_of_its_oxygens_on_Si": 0.52, "share_of_its_oxygens_on_Hf": 0.67}, "Zr": {"effective_coordination_number": 4.81, "oxygen_bond_angstrom": 2.037, "share_of_its_oxygens_on_Si": 0.45, "share_of_its_oxygens_on_Hf": 0.7}}, "Si_O_Si_bridges": 41, "oxygens_on_one_Si": 15, "O_O_bonds": 0}, "structure_from_the_learned_potentials": {"cell_angstrom": [10.5, 10.5, 29.0], "elements": "O O O Si O Si Si Si O O O O O O Si O Si Si O O O O O O Si O Si O O Si Si Si O Si O O O Si Si O O O O O O O O Si O O O Si O Si O O O O O O Si O Si O Si O Si O Si O Si O O O O O O O Hf O O O O O O Hf Hf Hf O Hf O Hf O O Hf O O O O O O O O O O Hf O O Hf O O O O Hf O Hf Hf O O O O Hf O Hf O O Hf O O O Hf Hf O O Hf Hf Hf Hf O Hf Hf O O Hf Zr O Zr Na Zr Na Na O O O O O O O Na O Zr O", "tags": "101000111111111001111000110001010101111100111011101011100000001001110000112112112122122211111222121211211222112211112222212112211111212222212221111111111111111111", "positions_angstrom": [[7.997, 9.986, 17.617], [4.009, 0.845, 5.91], [1.17, 9.354, 15.688], [4.506, 9.771, 6.025], [3.148, 3.468, 6.377], [2.521, 4.906, 6.974], [2.766, 3.604, 11.78], [8.911, 2.992, 9.371], [6.183, 8.99, 12.352], [2.286, 5.676, 14.644], [7.994, 1.6, 12.561], [1.439, 8.19, 10.15], [1.29, 4.252, 11.936], [9.39, 4.362, 15.972], [7.567, 8.81, 16.298], [4.399, 2.02, 8.27], [7.486, 9.611, 6.216], [4.239, 3.811, 8.993], [2.92, 0.62, 14.378], [4.507, 0.424, 12.111], [7.735, 6.209, 9.836], [7.993, 0.663, 6.075], [10.472, 0.589, 6.46], [8.596, 8.468, 5.802], [5.16, 9.663, 11.315], [6.561, 3.824, 12.888], [9.773, 7.464, 6.358], [3.448, 8.718, 5.314], [9.188, 4.302, 8.487], [3.034, 0.624, 12.782], [3.411, 1.947, 6.972], [6.099, 3.657, 14.468], [0.634, 7.739, 5.468], [10.326, 4.244, 11.351], [2.069, 1.305, 7.631], [2.05, 9.937, 12.104], [2.478, 7.24, 12.493], [8.869, 6.777, 10.837], [3.247, 6.084, 13.404], [7.687, 3.125, 10.436], [2.666, 6.396, 6.266], [0.243, 10.16, 8.855], [9.397, 8.258, 10.349], [3.406, 3.429, 10.311], [3.607, 4.729, 12.551], [9.349, 5.873, 6.285], [5.894, 9.941, 9.904], [2.434, 8.469, 11.419], [10.106, 5.714, 10.724], [8.902, 1.745, 8.353], [5.613, 4.652, 9.264], [9.834, 4.478, 6.999], [5.673, 6.322, 11.387], [7.793, 3.107, 12.088], [10.236, 2.935, 10.351], [1.863, 9.152, 7.154], [10.144, 7.732, 7.935], [6.03, 9.548, 5.443], [9.42, 3.087, 6.194], [0.948, 4.583, 7.148], [9.185, 1.55, 6.753], [3.348, 5.159, 8.331], [6.107, 6.132, 9.86], [7.209, 9.273, 7.779], [2.166, 7.961, 6.04], [7.489, 9.991, 15.154], [0.09, 8.556, 9.282], [8.383, 6.858, 12.375], [1.078, 0.036, 7.515], [4.611, 9.432, 7.623], [5.838, 8.989, 8.577], [5.655, 7.423, 8.966], [3.782, 2.858, 17.306], [8.366, 0.586, 19.8], [1.745, 4.234, 23.634], [8.679, 5.585, 18.42], [6.317, 8.373, 17.338], [4.184, 0.725, 23.684], [1.062, 0.785, 15.327], [8.346, 7.916, 19.567], [1.78, 2.487, 21.677], [9.551, 1.348, 16.167], [1.744, 0.734, 23.63], [6.997, 7.728, 23.635], [1.117, 6.758, 17.68], [5.622, 4.228, 22.161], [0.373, 4.231, 22.158], [8.29, 5.977, 23.258], [0.447, 4.29, 20.045], [7.222, 2.259, 19.611], [1.322, 2.907, 15.346], [1.675, 5.575, 19.434], [3.947, 5.515, 16.887], [4.187, 4.227, 23.685], [5.621, 0.726, 22.162], [9.434, 0.73, 23.686], [3.395, 4.652, 19.677], [1.782, 9.479, 21.676], [3.995, 8.175, 15.887], [9.437, 4.229, 23.684], [2.905, 9.131, 18.374], [0.686, 7.551, 20.033], [9.753, 2.482, 21.868], [6.227, 5.7, 17.835], [1.022, 1.378, 17.501], [8.288, 9.477, 23.26], [9.758, 9.482, 21.871], [4.505, 2.477, 21.871], [6.958, 9.482, 19.385], [4.539, 3.36, 14.715], [7.032, 5.98, 21.675], [9.756, 5.979, 21.865], [1.606, 4.34, 17.592], [4.745, 4.234, 18.332], [8.907, 7.855, 16.468], [2.933, 4.025, 15.855], [8.287, 2.479, 23.261], [4.506, 9.476, 21.868], [7.033, 9.473, 21.677], [6.996, 4.231, 23.631], [1.746, 7.728, 23.628], [9.676, 0.613, 18.23], [1.783, 5.976, 21.672], [9.742, 7.382, 18.165], [0.051, 9.284, 18.19], [4.507, 5.977, 21.868], [0.371, 0.732, 22.161], [0.567, 0.649, 19.979], [5.837, 7.774, 20.011], [8.945, 2.745, 18.306], [1.463, 9.405, 19.63], [0.142, 3.211, 17.037], [9.438, 7.727, 23.681], [4.717, 6.534, 13.984], [0.374, 7.728, 22.156], [5.625, 7.726, 22.161], [3.038, 5.976, 23.257], [3.036, 2.478, 23.26], [4.186, 7.726, 23.685], [7.098, 6.241, 19.631], [3.038, 9.475, 23.259], [7.03, 2.477, 21.678], [6.994, 0.728, 23.631], [5.394, 6.844, 16.146], [7.722, 4.294, 17.002], [5.866, 0.741, 19.883], [2.276, 8.188, 16.726], [10.148, 5.737, 14.305], [6.486, 7.204, 13.03], [2.149, 2.409, 19.443], [10.472, 0.732, 11.566], [2.523, 2.089, 12.294], [3.935, 8.675, 10.888], [9.163, 3.986, 12.469], [6.397, 2.934, 17.87], [6.202, 4.251, 20.022], [6.906, 7.636, 15.025], [10.314, 0.685, 13.807], [4.902, 1.262, 16.019], [6.522, 4.972, 15.375], [8.429, 1.043, 14.497], [7.065, 2.517, 15.137]]}, "structure_after_r2SCAN": {"cell_angstrom": [10.5, 10.5, 29.0], "elements": "O O O Si O Si Si Si O O O O O O Si O Si Si O O O O O O Si O Si O O Si Si Si O Si O O O Si Si O O O O O O O O Si O O O Si O Si O O O O O O Si O Si O Si O Si O Si O Si O O O O O O O Hf O O O O O O Hf Hf Hf O Hf O Hf O O Hf O O O O O O O O O O Hf O O Hf O O O O Hf O Hf Hf O O O O Hf O Hf O O Hf O O O Hf Hf O O Hf Hf Hf Hf O Hf Hf O O Hf Zr O Zr Na Zr Na Na O O O O O O O Na O Zr O", "tags": "101000111111111001111000110001010101111100111011101011100000001001110000112112112122122211111222121211211222112211112222212112211111212222212221111111111111111111", "positions_angstrom": [[8.074, 9.485, 17.474], [4.009, 0.845, 5.91], [1.313, 8.921, 15.552], [4.506, 9.771, 6.025], [3.148, 3.468, 6.377], [2.521, 4.906, 6.974], [2.695, 3.51, 11.754], [8.91, 2.986, 9.365], [6.113, 9.012, 12.37], [2.361, 5.63, 14.715], [8.176, 1.434, 12.45], [1.447, 8.102, 10.095], [1.25, 4.206, 11.943], [9.31, 3.854, 15.832], [7.678, 8.346, 16.175], [4.399, 2.02, 8.27], [7.486, 9.611, 6.216], [4.226, 3.794, 8.992], [2.92, 0.4, 14.271], [4.443, 0.432, 11.989], [7.733, 6.199, 9.79], [7.993, 0.663, 6.075], [10.472, 0.589, 6.46], [8.596, 8.468, 5.802], [5.121, 9.645, 11.279], [6.493, 3.499, 12.789], [9.773, 7.464, 6.358], [3.448, 8.718, 5.314], [9.188, 4.302, 8.487], [2.974, 0.536, 12.682], [3.411, 1.947, 6.972], [6.037, 3.262, 14.351], [0.634, 7.739, 5.468], [10.278, 4.232, 11.388], [2.069, 1.305, 7.631], [2.025, 9.834, 12.007], [2.513, 7.13, 12.451], [8.847, 6.767, 10.817], [3.24, 5.963, 13.39], [7.663, 3.043, 10.394], [2.666, 6.396, 6.266], [0.243, 10.16, 8.855], [9.393, 8.246, 10.337], [3.352, 3.404, 10.281], [3.558, 4.586, 12.564], [9.349, 5.873, 6.285], [5.896, 9.934, 9.895], [2.439, 8.364, 11.376], [10.077, 5.702, 10.754], [8.902, 1.745, 8.353], [5.614, 4.624, 9.213], [9.834, 4.478, 6.999], [5.654, 6.247, 11.337], [7.811, 2.93, 12.037], [10.22, 2.943, 10.351], [1.863, 9.152, 7.154], [10.144, 7.732, 7.935], [6.03, 9.548, 5.443], [9.42, 3.087, 6.194], [0.948, 4.583, 7.148], [9.185, 1.55, 6.753], [3.348, 5.159, 8.331], [6.107, 6.101, 9.815], [7.209, 9.273, 7.779], [2.166, 7.961, 6.04], [7.583, 9.514, 15.004], [0.093, 8.546, 9.283], [8.312, 6.864, 12.332], [1.078, 0.036, 7.515], [4.611, 9.432, 7.623], [5.838, 8.989, 8.577], [5.655, 7.423, 8.966], [3.742, 2.462, 17.085], [8.39, 0.05, 19.675], [1.792, 3.645, 23.485], [8.719, 5.07, 18.246], [6.471, 7.834, 17.249], [4.231, 0.136, 23.535], [1.077, 0.356, 15.24], [8.399, 7.372, 19.451], [1.827, 1.899, 21.529], [9.547, 0.898, 16.05], [1.791, 0.145, 23.482], [7.044, 7.14, 23.486], [1.121, 6.261, 17.53], [5.669, 3.639, 22.012], [0.42, 3.642, 22.01], [8.337, 5.388, 23.11], [0.47, 3.731, 19.869], [7.195, 1.691, 19.459], [1.295, 2.512, 15.232], [1.688, 5.038, 19.289], [3.951, 5.124, 16.825], [4.234, 3.638, 23.536], [5.668, 0.138, 22.013], [9.482, 0.141, 23.538], [3.39, 4.078, 19.548], [1.829, 8.89, 21.528], [4.161, 7.824, 15.859], [9.484, 3.64, 23.536], [2.895, 8.481, 18.203], [0.7, 6.98, 19.877], [9.8, 1.893, 21.72], [6.254, 5.166, 17.739], [1.021, 0.944, 17.366], [8.335, 8.888, 23.111], [9.805, 8.893, 21.722], [4.552, 1.888, 21.722], [7.008, 8.913, 19.249], [4.465, 3.024, 14.549], [7.079, 5.391, 21.527], [9.803, 5.391, 21.716], [1.597, 3.898, 17.436], [4.736, 3.74, 18.198], [9.035, 7.384, 16.277], [2.874, 3.686, 15.727], [8.334, 1.89, 23.113], [4.554, 8.887, 21.72], [7.08, 8.885, 21.529], [7.043, 3.642, 23.483], [1.793, 7.139, 23.479], [9.718, 0.116, 18.143], [1.83, 5.387, 21.524], [9.788, 6.875, 18.034], [0.06, 8.782, 18.067], [4.554, 5.388, 21.72], [0.418, 0.144, 22.012], [0.626, 0.091, 19.828], [5.887, 7.193, 19.862], [8.895, 2.238, 18.176], [1.503, 8.826, 19.466], [0.11, 2.773, 16.912], [9.485, 7.138, 23.532], [4.75, 6.34, 13.901], [0.421, 7.139, 22.008], [5.672, 7.137, 22.013], [3.085, 5.387, 23.108], [3.084, 1.89, 23.111], [4.234, 7.137, 23.536], [7.172, 5.688, 19.509], [3.085, 8.887, 23.11], [7.077, 1.888, 21.53], [7.041, 0.139, 23.483], [5.465, 6.396, 16.088], [7.684, 3.734, 16.906], [5.88, 0.145, 19.732], [2.351, 7.577, 16.466], [9.185, 5.965, 14.555], [6.403, 7.182, 12.964], [2.153, 1.871, 19.294], [10.408, 0.698, 11.525], [2.4, 1.987, 12.223], [3.942, 8.603, 10.852], [9.073, 3.944, 12.444], [6.332, 2.363, 17.721], [6.222, 3.676, 19.872], [7.013, 7.148, 14.94], [10.32, 0.236, 13.718], [4.842, 0.868, 15.844], [6.493, 4.528, 15.294], [8.453, 0.642, 14.383], [6.972, 2.064, 14.974]]}, "run_times": ["melt and quench of 2 cells with the learned potential PET-MAD, 64 runs (162 atoms): 2,088 to 6,656 s each on 4 vCPUs (AMD EPYC, Intel Xeon).", "r²SCAN relaxation, 127 runs (162 atoms): 109 to 982 s each on 16 vCPUs (AMD EPYC, Intel Xeon).", "HSE06 single point, 4 runs (162 atoms): 477 to 1,001 s each on 16 vCPUs (AMD EPYC, Intel Xeon)."]}